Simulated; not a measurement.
{"formula": "NaNO", "space_group": "P2_1/c", "property": "electronic permittivity and Born charges", "method": {"name": "HSE06 perturbation theory, with the ions held, on the structure from r²SCAN", "program": "dft", "known_error": "In our tests of HSE06 on 19 crystals without moments, the electronic permittivity was typically 2% from the measured one, and at worst 35% too low."}, "notes": ["The indices and the reflectance, at normal incidence, hold well below the gap and above the vibrations, and the polarisability is by Clausius and Mossotti's relation. A single permittivity is a mean over directions, and the single index and the reflectance follow from the mean electronic permittivity. The principal indices are listed lowest first, and the birefringence is their spread.", "Tensors have x along a and y in the plane of a and b, and a Born tensor is that of the atom at its site's listed position, with a row for each direction of the field. An element's sites are numbered in the structure's order.", "The structure's stability wasn't tested in HSE06.", "The remaining notes are on the crystal's structure and ground state.", "The gap in r²SCAN is typically 20 to 30% too narrow, by our tests."], "values": {"electronic_permittivity": 2.45, "refractive_index": 1.57, "principal_refractive_indices": [1.455, 1.617, 1.619], "birefringence": 0.164, "reflectance_below_the_gap": 0.049, "electronic_polarisability_Å3_per_formula_unit": 2.7, "electronic_permittivity_tensor": [[2.55, 0, -0.16], [0, 2.62, 0], [-0.16, 0, 2.18]], "born_charges_e": [{"site": "Na1", "mean": 1.08, "tensor": [[1.06, 0.14, -0.06], [0.01, 1.04, 0.09], [0.01, -0.17, 1.13]]}, {"site": "Na2", "mean": 1.15, "tensor": [[1.21, -0.02, 0.02], [0.05, 1.22, -0.02], [-0.04, 0.03, 1.03]]}, {"site": "N1", "mean": 0.07, "tensor": [[1.29, -0.23, -0.36], [-0.67, -0.74, -0.05], [-0.48, -0.06, -0.33]]}, {"site": "N2", "mean": 0.08, "tensor": [[-0.8, 0.13, 0.14], [0.53, 1.15, 0.65], [0.25, 0.57, -0.12]]}, {"site": "O1", "mean": -1.17, "tensor": [[-2.07, -0.28, 0.1], [0.87, -0.68, -0.1], [0.54, 0.12, -0.77]]}, {"site": "O2", "mean": -1.21, "tensor": [[-0.69, -0.24, 0.15], [0.71, -1.98, 0.53], [-0.28, 0.44, -0.95]]}]}, "structure": {"cell": {"a": 5.087, "b": 9.138, "c": 6.034, "beta": 98.73}, "sites": [["Na", "4e", 0.1808, 0.0644, 0.2811], ["Na", "4e", 0.2886, 0.7487, 0.9356], ["N", "4e", 0.2837, 0.1715, 0.8435], ["N", "4e", 0.4043, 0.0716, 0.7528], ["O", "4e", 0.0271, 0.1526, 0.8626], ["O", "4e", 0.2704, 0.5495, 0.1783]], "relaxed_in": "r²SCAN", "starting_structure": "a calculated one from the Open Quantum Materials Database"}, "ground_state": {"method": "r²SCAN", "program": "dft", "energy_above_hull_meV_per_atom": 72, "magnetic_order": "none"}, "run_times": {"this_property": ["HSE06 single point (24 atoms, 12 k-points): 6 s on 16 vCPUs (AMD EPYC).", "HSE06 DFPT permittivity and Born charges with their ground state (24 atoms, 12 k-points, further k-points of its own for the field's response): 49 s on 16 vCPUs (AMD EPYC).", "Together these used 15 vCPU-minutes."]}}